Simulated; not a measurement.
{"formula": "Ba2Pd6GeB", "space_group": "R-3m", "property": "plasma frequency and Fermi velocity", "method": {"name": "r²SCAN", "program": "The DFT code and BoltzTraP2 26.3.1", "known_error": "In our tests on 28 metals, its plasma frequencies missed the measured ones by 13% in the median and were mostly too high, most of all in the magnets Fe and FeSn, at 1.7 and 2.6 times the measured."}, "notes": ["BoltzTraP2 interpolated the bands from 786 irreducible k-points. The sums over the Fermi surface are at 300 K, without spin–orbit coupling. The plasma frequency is Drude's, unscreened. All electrons are taken to have one mean free path λ, which isn't calculated. Correlations that make electrons heavier are left out."], "structure": {"cell": {"a": 6.034, "c": 18.497}, "sites": [["Ba", "6c", 0, 0, 0.2798], ["Pd", "18h", 0.1555, 0.8445, 0.1091], ["Ge", "3a", 0, 0, 0], ["B", "3b", 0, 0, 0.5]], "relaxed_in": "r²SCAN", "starting_structure": "a calculated one from the Alexandria database"}, "values": {"plasma_frequency_eV": 2.84, "rms_fermi_velocity_1e5_m_per_s": 3.48, "resistivity_times_mean_free_path_1e-16_ohm_m2": 24.2, "lowest_plasma_frequency_eV": 2.58, "highest_plasma_frequency_eV": 2.95, "resistivity_times_mean_free_path_along_best_axis_1e-16_ohm_m2": 22.4, "resistivity_times_mean_free_path_along_worst_axis_1e-16_ohm_m2": 28.8}, "ground_state": {"method": "r²SCAN", "program": "dft", "energy_above_hull_meV_per_atom": 39, "magnetic_order": "none"}, "notes_on_the_results": {"notes": ["The plasma frequency is 2.95 eV in the ab plane and 2.58 along c, with a root mean square of 2.84. On their own k-mesh, these sums have 0.49 states per eV and atom at the Fermi level.", "The resistivity times λ is 22.4 × 10⁻¹⁶ Ω m² in the ab plane and 28.8 along c, with a harmonic mean of 24.2."]}, "run_times": {"this_property": ["r²SCAN single point with band energies (10 atoms, 245 k-points, bands at 49 k-points): 18 s on 4 vCPUs (AMD EPYC).", "r²SCAN single point with band energies, 6 runs (10 atoms, 245 k-points): from 14 s (bands at 146 k-points) to 24 s (bands at 320 k-points) on 16 vCPUs (AMD EPYC), summing to 1.9 min.", "BoltzTraP2, band interpolation and Boltzmann transport, 4 runs (10 atoms, 5 bands): from 3 s (49 irreducible k-points) to 5 s (786 irreducible k-points) on 4 vCPUs (Intel Xeon), summing to 14 s.", "Together these used 33 vCPU-minutes."]}}